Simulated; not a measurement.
{"formula": "NH4NiPO4·6H2O", "space_group": "Pmn2_1", "property": "relaxed structure and formation energy", "method": {"name": "r²SCAN+U+rVV10 (U = 2.4 eV on Ni)", "program": "dft", "known_error": "On molecular and organic crystals with hydrogen in our tests, none with a Hubbard U, it put 14 formation energies 0.1 eV per atom below their measured enthalpies, and made volumes 5% too small, on average. Its competing phases and elements may have used any of our builds. Put on one zero, their energies agreed within 0.13 meV per atom in nine of ten, but about one magnetic run in fifty ended in another state."}, "notes": ["A learned potential took the relaxation's first steps, and DFT finished it. No distortion of lower symmetry was looked for, except any that an order of spins or orbitals brings, so the crystal may be unstable against one.", "The hull is built from a list of measured and predicted phases of these elements, in the same method. Most of those were relaxed by a learned potential and then loosely by DFT, which in a few left the potential's cell as it was.", "The energies of the metals with a U, and of O₂, F₂ and Cl₂, each have a shift that is fitted to measured formation enthalpies.", "The formation energy leaves out zero-point energy, which matters with so much hydrogen, and in our tests those of compounds rich in N–H bonds lay 0.06 to 0.19 eV per atom below their measured enthalpies.", "A label such as H1 counts that element's sites, in the structure's order.", "The formation energy is relative to N₂ molecules, H₂ molecules, Ni's fitted energy, black P (measured enthalpies usually start from red P or else from white P, which lies higher) and O₂'s fitted energy.", "Our list of phases has no other structure of this formula, so none was compared.", "In our tests on oxides of divalent Mn or Ni, the gap in r²SCAN with a U was mostly too narrow, by up to 1.8 eV.", "r²SCAN+U+rVV10 can choose the wrong magnetic order, or give one to a crystal that really has none."], "caution": "Some of these results are doubtful; see the notes after them.", "structure": {"cell": {"a": 6.886, "b": 6.036, "c": 11.077}, "sites": [["N", "2a", 0, 0.1222, -0.0009], ["H", "2a", 0, 0.1415, 0.091], ["H", "2a", 0, 0.2731, 0.953], ["H", "2a", 0, 0.6825, 0.3942], ["H", "2a", 0, 0.7843, 0.5272], ["H", "4b", 0.1176, 0.5075, 0.2417], ["H", "4b", 0.1209, 0.0285, 0.9784], ["H", "4b", 0.1811, 0.6679, 0.9314], ["H", "4b", 0.1821, 0.8764, 0.7163], ["H", "4b", 0.1988, 0.2929, 0.5527], ["H", "4b", 0.2438, 0.8759, 0.23], ["Ni", "2a", 0, 0.1328, 0.3597], ["P", "2a", 0, 0.5002, 0.7325], ["O", "2a", 0, 0.4526, 0.2852], ["O", "2a", 0, 0.5203, 0.8714], ["O", "2a", 0, 0.7342, 0.6757], ["O", "2a", 0, 0.821, 0.4399], ["O", "4b", 0.1842, 0.3769, 0.6906], ["O", "4b", 0.2016, 0.0319, 0.2368], ["O", "4b", 0.2234, 0.231, 0.4705]], "relaxed_in": "r²SCAN+U+rVV10 (U = 2.4 eV on Ni)", "before_relaxation": {"source": "a calculated one from the Materials Project", "space_group": "Pmn2_1", "cell": {"a": 6.879, "b": 6.021, "c": 11.095}, "sites": [["N", "2a", 0, 0.1234, 0], ["H", "2a", 0, 0.1433, 0.0918], ["H", "2a", 0, 0.2741, 0.9534], ["H", "2a", 0, 0.6819, 0.3938], ["H", "2a", 0, 0.7853, 0.5272], ["H", "4b", 0.1181, 0.507, 0.2418], ["H", "4b", 0.1211, 0.029, 0.9794], ["H", "4b", 0.1802, 0.6685, 0.9304], ["H", "4b", 0.1816, 0.8777, 0.7163], ["H", "4b", 0.1992, 0.2933, 0.5522], ["H", "4b", 0.243, 0.8735, 0.23], ["Ni", "2a", 0, 0.1324, 0.3596], ["P", "2a", 0, 0.5015, 0.7314], ["O", "2a", 0, 0.4528, 0.2853], ["O", "2a", 0, 0.5214, 0.8699], ["O", "2a", 0, 0.7357, 0.675], ["O", "2a", 0, 0.8209, 0.4398], ["O", "4b", 0.1841, 0.3783, 0.6896], ["O", "4b", 0.2021, 0.0306, 0.2377], ["O", "4b", 0.2237, 0.2311, 0.47]]}}, "values": {"formation_energy_eV_per_atom": -1.21, "energy_above_hull_meV_per_atom": 0, "band_gap_eV": 4.84, "gap_is_direct": false, "least_direct_gap_eV": 5.09, "density_g_per_cm3": 2.02, "volume_Å3_per_atom": 7.94, "magnetic_order": "ferromagnetic", "kind_of_order_is_decided_in_this_method": false, "net_moment_μB_per_formula_unit": 2.0, "dimensions_of_bonding": 0, "is_polar": true, "nearest_neighbours_Å": {"H–O": 0.98, "N–H": 1.02, "P–O": 1.54, "Ni–O": 2.04}, "neighbours": {"N": "4 H (1 at 1.02, 2 at 1.03 and 1 at 1.04 Å)", "H1": "1 N at 1.02 Å, facing 2 O at 2.23 Å (N–H···O 133°)", "H2": "1 N at 1.04 Å, facing 1 O at 1.74 Å (N–H···O 178°)", "H3": "1 O at 0.98 Å, facing 1 O at 1.84 Å (O–H···O 170°)", "H4, H5, H7, H8, H9 and H10": "1 O at 0.99 to 1.00 Å, facing 1 O at 1.58 to 1.67 Å (O–H···O 169 to 177°)", "H6": "1 N at 1.03 Å, facing 1 O at 1.90 Å (N–H···O 156°)", "Ni": "6 O at 2.04 to 2.10 Å [NiO₆ octahedron, angles 86 to 97°]", "P": "4 O (3 at 1.54 and 1 at 1.55 Å)", "O1, O4, O6 and O7": "2 H at 0.98 to 1.00 Å (106 to 108° apart) and 1 Ni at 2.04 to 2.10 Å", "O2, O3 and O5": "1 P at 1.54 to 1.55 Å"}, "lowest_mixture_of_other_formulas": [{"formula": "Ni3(PO4)2·8H2O", "space_group": "C2/m", "share_of_atoms": 0.364, "formation_energy_eV_per_atom": -1.43, "structure_is_from": "the Materials Project"}, {"formula": "H2O", "space_group": "R-3", "share_of_atoms": 0.355, "formation_energy_eV_per_atom": -1.085, "structure_is_from": "the Materials Project"}, {"formula": "(NH4)7(HPO4)2(PO4)", "space_group": "P2_1", "share_of_atoms": 0.256, "formation_energy_eV_per_atom": -1.059, "structure_is_from": "the Materials Project"}, {"formula": "Ni(OH)2", "space_group": "Cm", "share_of_atoms": 0.025, "formation_energy_eV_per_atom": -1.16, "structure_is_from": "OQMD"}], "energy_above_that_mixture_meV_per_atom": -4}, "notes_on_the_results": {"notes": ["The lowest orders that were compared lie within 1 meV per magnetic atom of each other, so in this method the crystal would order only below about 10 K, if at all, unless other pairs of spins couple more strongly.", "The strongest bonds, judged by their lengths, form separate NiO₆H₁₂, NH₄ and PO₄ groups, and the shortest contact between those is H–O at 1.58 Å. Between atoms other than H it is O–O at 2.58 Å.", "The relaxed crystal is itself among the listed phases, one from the Materials Project, and the Materials Project or the COD lists a sample in its space group.", "The magnetic order is undecided, since the lowest states are too close to rank with confidence.", "Occupations of the d shells' natural orbitals, out of 1 for each spin, with U = 2.4 eV on Ni: Ni, majority 1.00 × 5 and minority 1.00 × 3, 0.13, 0.11.", "The band gap runs from the top of the valence bands at Γ in the majority spin to the bottom of the conduction bands at Γ in the other. The least direct gap within one spin lies at Γ."]}, "run_times": {"relaxation_and_ground_state": ["The learned potential PET-OMat, first guess at the structure, which DFT may not use (58 atoms): 30 s on 4 vCPUs (AMD EPYC).", "r²SCAN+U+rVV10 single point, 11 runs (spin-polarised): from 9 s (58 atoms, 18 k-points, light settings) to 29 s (58 atoms, 16 k-points, light settings) on 16 vCPUs, summing to 3.1 min.", "r²SCAN+U+rVV10 single point (58 atoms, 18 k-points, light settings): 37 s on 4 vCPUs (Intel Xeon).", "r²SCAN+U+rVV10 relaxation, 3 runs (58 atoms, spin-polarised): from 28 s (24 k-points, 7 steps) to 44 s (90 k-points, 2 steps) on 16 vCPUs (AMD EPYC), summing to 1.8 min.", "r²SCAN+U+rVV10 single point with band energies, 2 runs (58 atoms, 90 k-points, spin-polarised): 34 s (bands at 4 k-points) and 72 s (bands at 58 k-points) on 16 vCPUs (AMD EPYC).", "Together these used 1.9 vCPU-hours."]}}